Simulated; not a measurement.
{"formula": "Cr2Ni3Rh3", "space_group": "Pmmm", "property": "plasma frequency and Fermi velocity", "method": {"name": "r²SCAN", "program": "The DFT code and BoltzTraP2 26.3.1", "known_error": "In our tests on 28 metals, its plasma frequencies missed the measured ones by 13% in the median and were mostly too high, most of all in the magnets Fe and FeSn, at 1.7 and 2.6 times the measured."}, "notes": ["BoltzTraP2 interpolated the bands from 2275 irreducible k-points. The sums over the Fermi surface are at 300 K, without spin–orbit coupling. The plasma frequency is Drude's, unscreened. All electrons are taken to have one mean free path λ, which isn't calculated. Correlations that make electrons heavier are left out.", "These are the figures of the magnetic order that is given, and can change much with that order.", "The remaining notes are on the crystal's structure and ground state.", "r²SCAN puts the magnetic metals Cr, Fe and Co too low in energy beside many of their compounds, so one that has been made can seem unstable, most of all where that element is among its competing phases.", "r²SCAN can give a metal moments that are too large, or that the real one lacks, and can choose the wrong order."], "structure": {"cell": {"a": 3.695, "b": 3.735, "c": 7.209}, "sites": [["Cr", "2q", 0, 0, 0.2469], ["Ni", "1e", 0, 0.5, 0], ["Ni", "2t", 0.5, 0.5, 0.2466], ["Rh", "1b", 0.5, 0, 0], ["Rh", "1d", 0.5, 0, 0.5], ["Rh", "1g", 0, 0.5, 0.5]], "relaxed_in": "r²SCAN", "starting_structure": "a calculated one from the Alexandria database"}, "values": {"plasma_frequency_eV": 4.75, "rms_fermi_velocity_1e5_m_per_s": 3.52, "resistivity_times_mean_free_path_1e-16_ohm_m2": 8.43, "lowest_plasma_frequency_eV": 4.1, "highest_plasma_frequency_eV": 5.09, "resistivity_times_mean_free_path_along_best_axis_1e-16_ohm_m2": 7.28, "resistivity_times_mean_free_path_along_worst_axis_1e-16_ohm_m2": 11.4, "spin_polarisation_of_current_percent": 40}, "ground_state": {"method": "r²SCAN", "program": "dft", "energy_above_hull_meV_per_atom": 32, "magnetic_order": "ferrimagnetic"}, "notes_on_the_results": {"notes": ["The plasma frequency is 5.09 eV along b, 4.99 along a and 4.10 along c, with a root mean square of 4.75.", "The resistivity times λ is 7.28 × 10⁻¹⁶ Ω m² along b, 7.68 along a and 11.4 along c, with a harmonic mean of 8.43.", "The mean plasma frequency is 3.97 eV for the majority spin and 2.61 eV for the minority spin, which add in squares. In these sums the two spins have 0.74 and 0.12 states per eV and atom, with root-mean-square velocities of 3.17 and 5.13 × 10⁵ m/s. With one relaxation time, the current's spin polarisation is 40%, in favour of the majority spin."]}, "run_times": {"this_property": ["r²SCAN single point with band energies, 12 runs (8 atoms, 900 k-points, spin-polarised): from 20 s (bands at 150 k-points) to 30 s (bands at 320 k-points) on 16 vCPUs (AMD EPYC), summing to 4.9 min.", "BoltzTraP2, band interpolation and Boltzmann transport, 4 runs (8 atoms): from 8 s (19 bands, 150 irreducible k-points) to 45 s (20 bands, 2,275 irreducible k-points) on 4 vCPUs (AMD EPYC), summing to 80 s.", "Together these used 84 vCPU-minutes."]}}